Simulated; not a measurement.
{"formula": "Ba2CdGa7", "space_group": "P-4m2", "property": "electric field gradients and quadrupole couplings", "method": {"name": "r²SCAN", "program": "dft", "known_error": "In our tests on 74 crystals, 83 quadrupole couplings of various elements lay typically 10% from the measured ones, and within 25% four times in five, though small ones can be far off."}, "notes": ["The gradients are for atoms at rest. Vzz is the tensor's principal value of largest size. A coupling is the size of eQVzz/h, for the isotope's tabulated quadrupole moment Q (Stone, IAEA, INDC(NDS)-0833, 2021). A site's number counts its element's sites in the structure's order."], "caution": "Some of these results are doubtful; see the notes after them.", "structure": {"cell": {"a": 4.583, "c": 10.952}, "sites": [["Ba", "2g", 0, 0.5, 0.2569], ["Cd", "1a", 0, 0, 0], ["Ga", "1b", 0.5, 0.5, 0], ["Ga", "1c", 0.5, 0.5, 0.5], ["Ga", "1d", 0, 0, 0.5], ["Ga", "2g", 0, 0.5, 0.6258], ["Ga", "2g", 0, 0.5, 0.8637]], "relaxed_in": "r²SCAN", "starting_structure": "a calculated one from the Alexandria database"}, "values": {"sites": {"Ba": {"Vzz_1e21_V_per_m2": 4.15, "asymmetry": 0.61, "isotope": "137Ba", "quadrupole_coupling_size_MHz": 23.7, "highest_NQR_line_MHz": 12.5}, "Cd": {"Vzz_1e21_V_per_m2": -7.79, "asymmetry": 0.0}, "Ga1": {"Vzz_1e21_V_per_m2": -4.89, "asymmetry": 0.0, "Vzz_axis": "along c", "isotope": "69Ga", "quadrupole_coupling_size_MHz": 20.2, "highest_NQR_line_MHz": 10.1}, "Ga2": {"Vzz_1e21_V_per_m2": -5.64, "asymmetry": 0.0, "Vzz_axis": "along c", "isotope": "69Ga", "quadrupole_coupling_size_MHz": 23.3, "highest_NQR_line_MHz": 11.7}, "Ga3": {"Vzz_1e21_V_per_m2": -6.01, "asymmetry": 0.0, "Vzz_axis": "along c", "isotope": "69Ga", "quadrupole_coupling_size_MHz": 24.8, "highest_NQR_line_MHz": 12.4}, "Ga4": {"Vzz_1e21_V_per_m2": -0.57, "asymmetry": 0.44, "Vzz_axis": "along c (towards a neighbouring Ga)", "isotope": "69Ga", "quadrupole_coupling_size_MHz": 2.37, "highest_NQR_line_MHz": 1.22}, "Ga5": {"Vzz_1e21_V_per_m2": 1.9, "asymmetry": 0.8, "Vzz_axis": "at right angles to c", "isotope": "69Ga", "quadrupole_coupling_size_MHz": 7.87, "highest_NQR_line_MHz": 4.33}}}, "ground_state": {"method": "r²SCAN", "program": "dft", "energy_above_hull_meV_per_atom": 8, "magnetic_order": "none"}, "notes_on_the_results": {"notes": ["By Löwdin's projections, Ga1's p orbital along the axis of Vzz holds 0.74 electrons, and the two across it 0.71 each on average; Ga2's p orbital along the axis of Vzz holds 0.74 electrons, and the two across it 0.60 each on average; Ga3's p orbital along the axis of Vzz holds 0.73 electrons, and the two across it 0.60 each on average. These counts move charge from anions to cations, so they compare only between sites with like neighbours, and to about 0.03 electron. In our tests an imbalance of under 0.2 electron followed the gradient poorly.", "At Ba and Cd, a coarser mesh of k-points may change the gradient by up to a quarter, or by 0.04 × 10²¹ V/m² where it is small."]}, "run_times": {"this_property": ["r²SCAN single point with electric field gradients (10 atoms, 1,620 k-points): 13 s on 16 vCPUs (AMD EPYC).", "r²SCAN single point with electric field gradients (10 atoms, 784 k-points): 75 s on 4 vCPUs (Intel Xeon).", "r²SCAN single point (10 atoms, 384 k-points): 59 s on 4 vCPUs (Intel Xeon).", "Together these used 12 vCPU-minutes."]}}